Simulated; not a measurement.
{"reaction": "Nb(NtBu)Cl3 → Nb(NtBu)Cl2 + Cl", "what": "Loss of Cl from (tert-butylimido)trichloroniobium as a radical, in the gas", "ligands": {"NtBu": "tert-butylimido"}, "about": "Each species is calculated as one uncharged molecule in vacuum, in its lowest form found, whatever its form in a real solid, liquid or vapour. Molecules are chosen to fill series, and some have never been made.", "series": ["Loss of Cl from M(NtBu)Cl3 as a radical, in the gas", "Loss of X from Nb(NtBu)X3 as a radical, in the gas"], "method": {"program": "The DFT code, in Gaussian basis sets, with all electrons and scalar relativity (X2C).", "structures": "Shapes, conformers and spins were searched with the learned potential OrbMol-v2. The lowest few of each spin were then relaxed in PBE0-D3(BJ), which also gave the harmonic vibrations. That used x2c-TZVPPall on C and H, and the energies' basis on other atoms.", "energies": "Single points on those structures, each with a search for lower electronic states, in x2c-TZVPPall (quadruple zeta from K on) with added diffuse functions, and with no counterpoise correction. Open shells are unrestricted, and so is a singlet where that lowers it. Each species has the spin that is lowest in ωB97M-V, which is the main method. ωB97M(2) is a double hybrid. Its second-order term can fail badly for a partly filled d shell, above all in the first row.", "CCSD(T)": "On restricted Hartree–Fock orbitals, in x2c-TZVPPall, plus MP2's change on going to x2c-QZVPPall with added diffuse functions. Hf to Hg instead have cc-pwCVTZ-PP and cc-pwCVQZ-PP, with core potentials. The valence is correlated, with any shells just under it, and the rest is frozen. It isn't extrapolated to a complete basis.", "thermal_terms": "An ideal gas at 1 bar, of rigid rotors with PBE0-D3(BJ)'s unscaled harmonic vibrations. The entropy of modes under about 100 cm⁻¹ is damped by Grimme's formula. Only one conformer counts, so entropies and free energies of floppy molecules are rough. All the methods share these terms, and the spin–orbit shift.", "charges_and_bond_orders": "Intrinsic charges and spin populations come from the DFT code's own form of intrinsic atomic orbitals, and bond orders are Wiberg–Mayer indices in similar orbitals.", "spin_orbit_coupling": "Its shift is that of self-consistent two-component PBE0, in a triple-zeta basis with spin–orbit core potentials on heavy atoms. A light degenerate radical has its first-order lowering instead, and a free F, Cl or Br atom has its hydride's shift plus that lowering (an atom's from the DFT code's built-in PBE atom)."}, "check_against_measurements": "This reaction counts as unchecked, as the check had too few cases like it. On 30 measured transition metals' bond enthalpies (nearly all to F, Cl or methyl, and none of them to Zr or Hf), ωB97M-V is off by a mean of 18 kJ/mol (4.8%), and passes the marks that were set beforehand.", "check_of_the_search": "Of 139 random reactions that were searched again, with 2.5 times the effort and other random starts, 0 of 263 species and 2 of 32 saddles came out over 4 kJ/mol lower. The largest fall in a barrier was 41 kJ/mol (13%). The reaction enthalpies moved by a mean of 0.1 kJ/mol (0.04%). That leaves out 1 whose repeat hadn't ended.", "products_less_reactants": {"enthalpy_at_298_K_kJ_per_mol": {"ωB97M-V": 439.8, "PBE0-D3(BJ)": 444.9, "r²SCAN-D4": 454.8, "ωB97M(2)": 446.3, "CCSD(T)": 438.0}, "agreement": "The 5 values agree on its sign. They span 17 kJ/mol, or 4% of ωB97M-V's.", "its_parts_kJ_per_mol": {"ωB97M-V electronic energy": 446.4, "spin–orbit shift": -3.8, "PBE0-D3(BJ) zero-point energy": -5.2, "heating to 298 K": 2.5}, "PBE0-D3(BJ)_entropy_at_298_K_J_per_mol_K": 164, "ωB97M-V_Gibbs_energy_at_1_bar_kJ_per_mol": {"298 K": 391, "500 K": 357, "700 K": 323}, "D3(BJ)_dispersion's_part_of_PBE0's_value_kJ_per_mol": 10.4}, "the_broken_bond_in_PBE0-D3(BJ)": {"ligand": "Cl", "distances_Å": {"Nb–Cl": 2.295}, "bond_order": 0.92, "relaxed_force_constant_N_per_m": 246, "ligand's_intrinsic_charge_e": -0.36, "ligand's_Bader_charge_e": -0.58, "electronic_energy_to_part_the_unrelaxed_fragments_kJ_per_mol": 470, "their_relaxation_afterwards_kJ_per_mol": {"the rest": -19, "the ligand": 0}}, "ceilings_on_the_rate": {"method": "A rough ceiling, as no path was searched: the equilibrium constant, times the rate at which the two products would rejoin if every collision of hard spheres 5 Å across did so, and at most kT/h. A barrier to rejoining, a change of spin or the need to line up makes the real rate lower, perhaps by powers of ten. It's the forward rate alone, in the high-pressure limit, so a small molecule at a reactor's pressure can be far slower, and a surface far faster. The rates aren't checked against measurements, and an error of 10 kJ/mol changes one 8-fold at 300 °C. The methods share their entropies, whose error can be tenfold too, and isn't in the spread.", "200 °C": {"log10_of_the_rate_per_s": {"ωB97M-V": -30.1, "PBE0-D3(BJ)": -30.6, "r²SCAN-D4": -31.7, "ωB97M(2)": -30.8, "CCSD(T)": -29.9}, "spread_across_methods_in_powers_of_ten": 1.8, "in_ωB97M-V": {"set_by": "the products' parting", "ΔH_kJ_per_mol": 440, "log10_of_the_prefactor_of_exp(−ΔH/RT)_per_s": 18.5}}, "300 °C": {"log10_of_the_rate_per_s": {"ωB97M-V": -21.6, "PBE0-D3(BJ)": -22.1, "r²SCAN-D4": -23.0, "ωB97M(2)": -22.2, "CCSD(T)": -21.5}, "spread_across_methods_in_powers_of_ten": 1.5, "in_ωB97M-V": {"set_by": "the products' parting", "ΔH_kJ_per_mol": 440, "log10_of_the_prefactor_of_exp(−ΔH/RT)_per_s": 18.5}}, "400 °C": {"log10_of_the_rate_per_s": {"ωB97M-V": -15.7, "PBE0-D3(BJ)": -16.1, "r²SCAN-D4": -16.8, "ωB97M(2)": -16.2, "CCSD(T)": -15.5}, "spread_across_methods_in_powers_of_ten": 1.3, "in_ωB97M-V": {"set_by": "the products' parting", "ΔH_kJ_per_mol": 440, "log10_of_the_prefactor_of_exp(−ΔH/RT)_per_s": 18.4}}}, "species": [{"species": "Nb(NtBu)Cl3", "name": "(tert-butylimido)trichloroniobium", "formula": "C4H9Cl3NNb", "spin": "singlet", "starts_relaxed": {"by the learned potential": 24, "by DFT, until clearly higher": 2}, "in_PBE0-D3(BJ)": {"bonds_to_the_centre": [{"ligand": "NtBu", "count": 1, "distances_Å": {"Nb–N": 1.715}, "bond_order": 2.21, "relaxed_force_constant_N_per_m": 781, "ligand's_intrinsic_charge_e": -0.15}, {"ligand": "Cl", "count": 3, "distances_Å": {"Nb–Cl": 2.295}, "bond_order": 0.92, "relaxed_force_constant_N_per_m": 246, "ligand's_intrinsic_charge_e": -0.36}], "angles_degrees": {"Cl–Nb–Cl": [113], "Cl–Nb–N": [106]}, "centre's_charge_e": {"intrinsic": 1.24, "Bader": 2.31}, "dipole_moment_D": 2.98, "highest_filled_level_eV": -8.13, "orbital_gap_eV": 5.65, "zero_point_energy_kJ_per_mol": 342.8, "entropy_at_298_K_J_per_mol_K": 472, "strongest_harmonic_infrared_bands_[cm⁻¹,km/mol]": [[429, 181], [523, 63], [1312, 277], [3055, 47], [3140, 48]], "atoms_Å": "Nb 0.000 0.000 0.000; C 0.767 3.825 -0.222; C -0.448 3.040 -0.708; C -1.716 3.512 -0.001; C -0.598 3.156 -2.222; N -0.244 1.653 -0.384; H 0.639 4.885 -0.452; H 0.890 3.716 0.856; H 1.675 3.470 -0.710; H -2.577 2.928 -0.326; H -1.899 4.563 -0.232; H -1.615 3.406 1.080; H 0.297 2.789 -2.726; H -1.452 2.575 -2.570; H -0.750 4.201 -2.500; Cl 0.070 -1.100 -2.013; Cl -1.795 -0.608 1.293; Cl 1.991 -0.084 1.136"}}, {"species": "Nb(NtBu)Cl2", "name": "(tert-butylimido)dichloroniobium", "formula": "C4H9Cl2NNb", "spin": "doublet", "⟨S²⟩_in_ωB97M-V": 0.756, "starts_relaxed": {"by the learned potential": 32, "by DFT, until clearly higher": 2}, "in_PBE0-D3(BJ)": {"bonds_to_the_centre": [{"ligand": "NtBu", "count": 1, "distances_Å": {"Nb–N": 1.725}, "bond_order": 2.21, "relaxed_force_constant_N_per_m": 743, "ligand's_intrinsic_charge_e": -0.21}, {"ligand": "Cl", "count": 2, "distances_Å": {"Nb–Cl": 2.314}, "bond_order": 0.86, "relaxed_force_constant_N_per_m": 225, "ligand's_intrinsic_charge_e": -0.42}], "angles_degrees": {"Cl–Nb–Cl": [135], "Cl–Nb–N": [112]}, "centre's_charge_e": {"intrinsic": 1.06, "Bader": 1.93}, "centre's_intrinsic_spin_population": 1.13, "dipole_moment_D": 2.44, "highest_filled_level_eV": -6.44, "orbital_gap_eV": 3.63, "zero_point_energy_kJ_per_mol": 337.5, "entropy_at_298_K_J_per_mol_K": 472, "strongest_harmonic_infrared_bands_[cm⁻¹,km/mol]": [[427, 104], [1304, 282], [3052, 56], [3137, 55], [3141, 53]], "atoms_Å": "Nb 0.000 0.000 0.000; C 0.714 3.823 -0.531; C -0.582 3.033 -0.689; C -1.649 3.556 0.269; C -1.074 3.101 -2.132; N -0.308 1.656 -0.369; H 0.541 4.875 -0.768; H 1.082 3.756 0.494; H 1.483 3.436 -1.201; H -2.567 2.975 0.173; H -1.874 4.601 0.048; H -1.304 3.485 1.301; H -0.320 2.704 -2.812; H -1.988 2.517 -2.252; H -1.286 4.136 -2.408; Cl 1.238 -1.058 -1.644; Cl -1.073 -0.686 1.932"}}, {"species": "Cl", "name": "chlorine atom", "formula": "Cl", "smiles": "[Cl]", "spin": "doublet", "⟨S²⟩_in_ωB97M-V": 0.752}], "run_times": ["search over shapes, conformers and spins, with the learned potential OrbMol-v2, 2 runs (17 to 18 atoms): 41 to 78 s each on 4 vCPUs (AMD EPYC, Intel Xeon).", "PBE0-D3(BJ) relaxations and vibrations, in the DFT code, 2 runs (17 to 18 atoms): 527 to 759 s each on 8 vCPUs (AMD EPYC).", "single points in four functionals, with PBE0's charges and bond orders, in the DFT code, 2 runs (17 to 18 atoms): 199 to 319 s each on 8 vCPUs (AMD EPYC, Intel Xeon).", "PBE0-D3(BJ) relaxations and vibrations, in the DFT code (1 atoms): 5 s on 4 vCPUs (Intel Xeon).", "single points in four functionals, with PBE0's charges and bond orders, in the DFT code (1 atoms): 7 s on 4 vCPUs (Intel Xeon).", "PBE0 single points without and with spin–orbit coupling, in the DFT code, 2 runs (17 to 18 atoms): 27 to 120 s each on 8 vCPUs (AMD EPYC, Intel Xeon).", "CCSD(T) in a triple-zeta basis, and MP2 in a quadruple-zeta one, in the DFT code (18 atoms): 570 s on 32 vCPUs (AMD EPYC).", "CCSD(T) in a triple-zeta basis, and MP2 in a quadruple-zeta one, in the DFT code (17 atoms): 86 s on one H200.", "PBE0 single points without and with spin–orbit coupling, in the DFT code (2 atoms): 3 s on 4 vCPUs (AMD EPYC).", "CCSD(T) in a triple-zeta basis, and MP2 in a quadruple-zeta one, in the DFT code (1 atoms): 4 s on 4 vCPUs (AMD EPYC).", "PBE0-D3(BJ) single points of the two unrelaxed fragments, in the DFT code (17 atoms): 26 s on 8 vCPUs (AMD EPYC)."]}